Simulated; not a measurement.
{"formula": "KBa4U3O12", "space_group": "Im-3m", "property": "effective masses", "method": {"name": "r²SCAN+U without spin–orbit coupling or phonons, as the bare bands' conductivity masses, averaged over each edge's carriers at 300 K", "program": "The DFT code and BoltzTraP2 26.3.1"}, "notes": ["The distance to the next band is the least at one k-point, among the states within 0.1 eV of the edge.", "The moments are held in their order, which a real crystal may have lost at 300 K. Another order, even of nearly the same energy, can halve or double a heavy mass.", "Values are capped at 50 mₑ. A heavier mass is only rough, and the interpolation's noise can make it far too light.", "The calculated cell is nearly 8 copies of a smaller one. That folds the bands, so the next band can be the same one, brought from another wavevector.", "These masses can depend strongly on the U, and with the same U two codes differed by a quarter in one of our tests. Real carriers in such a crystal may hop as small polarons, which are left out.", "In reality an actinide's 5f bands are much changed by spin–orbit coupling and by correlation, which are left out, so the figures for any edge that is made of them are only a rough guide.", "The remaining notes are on the crystal's structure and ground state.", "The ground state's moments on uranium are the spins alone, without the orbital moments that spin–orbit coupling brings. The real moments on uranium, and their order, may be quite different, or they may vanish.", "In our tests on UO₂, CeO₂ and CeF₃, the gap in r²SCAN+U was about 1 to 3 eV too narrow (against the measured gaps in Chen and Kaltsoyannis, J. Phys. Chem. C 126, 11426, 2022; Lukens et al., Chemical Science, 2023; and Itoh et al., Journal of Luminescence, 2009).", "With spin–orbit coupling a gap in r²SCAN+U is usually too narrow, so it needn't be nearer the real one than the gap without.", "r²SCAN+U can choose the wrong magnetic order, or give one to a crystal that really has none."], "caution": "Some of these results are doubtful; see the notes after them.", "values": {"electron_mass_mₑ": 8.1, "electron_density_of_states_mass_mₑ": 12, "effective_density_of_conduction_states_at_300_K_per_cm3": 1.1e+21, "distance_to_the_next_conduction_band_of_its_spin_eV": 0.0, "hole_mass_mₑ": "over 50", "hole_density_of_states_mass_mₑ": 45, "effective_density_of_valence_states_at_300_K_per_cm3": 7.6e+21, "distance_to_the_next_valence_band_of_its_spin_eV": 0.0}, "structure": {"cell": {"a": 8.9}, "sites": [["K", "2a", 0, 0, 0], ["Ba", "8c", 0.25, 0.25, 0.25], ["U", "6b", 0, 0.5, 0.5], ["O", "12d", 0.25, 0, 0.5], ["O", "12e", 0.2764, 0, 0]], "relaxed_in": "r²SCAN+U (U = 1 eV on uranium)", "starting_structure": "a calculated one from the Alexandria database"}, "ground_state": {"method": "r²SCAN+U", "program": "dft", "energy_above_hull_meV_per_atom": 28, "magnetic_order": "antiferromagnetic"}, "notes_on_the_results": {"notes": ["Three bands of one spin meet at the conduction bottom, to within 5 meV.", "Holes: 2300 mₑ in all directions. Their density-of-states mass, with all bands and valleys, is 45.1 mₑ. Three bands of one spin meet at the edge, to within 5 meV.", "The remaining notes are on the crystal's structure and ground state.", "The ground state's band edges weren't searched for again with spin–orbit coupling, so its gap with that may be too wide."], "on_the_method": {"known_error": "We have no test on magnets or on bands as narrow as its electrons' and holes', whose masses depend strongly on the functional and the U, and whose real carriers often hop as small polarons."}}, "run_times": {"this_property": ["r²SCAN+U single point with band energies, 7 runs (40 atoms, 54 k-points, spin-polarised): from 53 s (bands at 10 k-points) to 8.6 min (bands at 160 k-points) on 16 vCPUs (Intel Xeon), summing to 30 min.", "BoltzTraP2, band interpolation and Boltzmann transport (40 atoms, 30 bands, 40 irreducible k-points): 5 s on 4 vCPUs (AMD EPYC).", "Together these used 8.1 vCPU-hours."]}}